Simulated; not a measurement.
{"formula": "Ba4YCu3O9", "space_group": "Pm-3n", "property": "orbital make-up of the electronic states", "method": {"name": "r²SCAN, with Löwdin's projections of the states", "program": "our DFT code", "known_error": "In our tests on 61 crystals, our DFT code and VASP agreed within 0.05 eV on a centre and 1 point on a share nine times in ten, but another choice of orbitals often changes a share by 10 to 60% of itself, and typically moves a centre by 0.1 eV, or by 0.3 for an early metal's d and 0.7 for a metal's p."}, "notes": ["Our DFT code projects the states on free atoms' orbitals, made orthogonal by Löwdin's method, and our own script averages over energy, so counts and shares are approximate.", "A shell's centre is the mean energy of the middle 80% of its filled states, over all its element's atoms, and its marks are the means around their 10% and 90% points. Its count includes its share of the bonds, so a formally empty shell has one too.", "What a shell has below the lowest energy that is counted, as in the 2s bands of N, O and F, is left out, so its count can be short.", "Energies are from the Fermi level, and states are counted down to −12 eV, or −17 for Ba 5p. A shell may have gaps between its marks, so its centre is a mean and needn't be a level. Weight in a distant band can pull a mark far out, and the centre too.", "Densities of states are of both spins, and are converged to about 5%, except beside narrow peaks and in dips. Those at the Fermi level are averaged over about 0.1 eV, so beside a steep edge they take in its tail.", "The rest of the states lies in shells that aren't named, such as most elements' outer s, or in no orbital, as between the atoms. Most metals' empty p shells aren't projected on, so their neighbours' counts and shares take in part of that weight.", "The empty d shell of Ba is projected on for the shares, and not for the counts.", "The d shells of Ba and Y are wide enough to take in part of the neighbours' states, so their weight in the filled states and at the Fermi level can be too high.", "These states are calculated without spin–orbit coupling, which would split Ba 5p."], "caution": "The crystal's structure or ground state is in some doubt; see the notes after the results.", "structure": {"cell": {"a": 8.067}, "sites": [["Ba", "8e", 0.25, 0.25, 0.25], ["Y", "2a", 0, 0, 0], ["Cu", "6b", 0, 0.5, 0.5], ["O", "6c", 0.25, 0, 0.5], ["O", "12f", 0.2739, 0, 0]], "relaxed_in": "r²SCAN", "starting_structure": "a calculated one from the Materials Project"}, "values": {"filled_shells": {"Ba 5p": {"electrons_per_atom": 5.9, "centre_eV": -11.61, "lower_mark_eV": -12.0, "upper_mark_eV": -10.7}, "Y 4d": {"electrons_per_atom": 1.4, "centre_eV": -3.44, "lower_mark_eV": -7.4, "upper_mark_eV": -1.6}, "Cu 3d": {"electrons_per_atom": 9.2, "centre_eV": -3.06, "lower_mark_eV": -4.8, "upper_mark_eV": -1.2}, "O 2p": {"electrons_per_atom": 5.2, "centre_eV": -2.71, "lower_mark_eV": -5.0, "upper_mark_eV": -1.1}}, "states_at_the_fermi_level_per_eV_per_atom": 0.093, "mean_states_per_eV_per_atom_in_ranges_from_the_fermi_level": {"−1.5 to 0 eV": 0.73, "−0.3 to 0 eV": 0.094, "0 to 0.3 eV": 0.11, "0 to 1.5 eV": 0.14}, "shares_at_the_fermi_level_percent": {"O 2p": 46, "Cu 3d": 42, "Ba 5d": 2, "Y 4d": 1, "the rest": 9}, "states_at_the_fermi_level_per_eV_per_atom_of_its_element": {"Ba 5d": 0.007, "Y 4d": 0.021, "Cu 3d": 0.22, "O 2p": 0.081}}, "ground_state": {"method": "r²SCAN", "program": "our DFT code", "energy_above_hull_meV_per_atom": 0, "magnetic_order": "none"}, "notes_on_the_results": {"notes": ["Within 1.5 eV of the Fermi level the density of states, per eV and atom and averaged over about 0.1 eV, is highest (2.16) at −1.25 eV. It stays above half of that from −1.48 to −0.93 eV. Within 1.5 eV of the Fermi level it is lowest (0.067) at +0.55 eV.", "The remaining notes are on the crystal's structure and ground state.", "By the formula's charges, there are holes on its Cu or its anions, which r²SCAN may spread too far. So the real crystal may have moments or a gap, as most other salts with such holes do in our calculations."]}, "run_times": {"this_property": ["Our DFT code, r²SCAN single point with density of states, 2 runs (34 atoms, 5×5×5 k-mesh, 8×8×8 k-mesh for the density of states): 35 to 40 s each on 16 vCPUs (AMD EPYC).", "Of these, the runs added for the analysis of the shells (methods run: r²SCAN) used 11 vCPU-minutes.", "Of these, the runs added for the analysis of the Fermi level (methods run: r²SCAN) used 9.3 vCPU-minutes.", "A calculation may also rest on runs that weren't added for it."]}}